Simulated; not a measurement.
{"formula": "Ti8Ta2Nb", "space_group": "C2/m", "property": "a calculation that gave no result", "of": {"calculation": "magnetocrystalline anisotropy", "settings": {"functional": "r2SCAN", "self-consistent": false}}, "method": {"name": "magnetocrystalline anisotropy, for the crystal as relaxed in r²SCAN", "program": "dft"}, "notes": ["The remaining notes are on the crystal's structure and ground state.", "r²SCAN can give a metal moments that are too large, or that the real one lacks, and can choose the wrong order."], "structure": {"cell": {"a": 14.134, "b": 4.651, "c": 6.878, "beta": 121.15}, "sites": [["Ti", "4i", 0.0983, 0, 0.7412], ["Ti", "4i", 0.1748, 0, 0.4472], ["Ti", "4i", 0.3521, 0, 0.8926], ["Ti", "4i", 0.4699, 0, 0.6664], ["Ta", "4i", 0.2832, 0, 0.2099], ["Nb", "2a", 0, 0, 0]], "relaxed_in": "r²SCAN", "starting_structure": "a calculated one from the Alexandria database"}, "ground_state": {"method": "r²SCAN", "program": "dft", "energy_above_hull_meV_per_atom": 92, "magnetic_order": "ferrimagnetic"}, "notes_on_the_results": {"notes": ["The anisotropy is not settled, since the spins' response to spin–orbit coupling could not be solved."]}, "run_times": {"this_calculation": ["r²SCAN single point with force-theorem magnetic anisotropy, stopped by an error (11 atoms, 225 k-points, spin-polarised): 66 s on 16 vCPUs (Intel Xeon)."]}}